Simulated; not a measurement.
{"formula": "Tl2USnTe4", "space_group": "P2/m", "property": "electric field gradients and quadrupole couplings", "method": {"name": "r²SCAN+rVV10", "program": "dft", "known_error": "In our tests on 74 crystals, none a known magnet or with a U, 83 quadrupole couplings lay typically 10% from the measured ones, but small ones can be far off, and in four salts with nearly degenerate d orbitals Fe's Mössbauer splittings were mostly 1.6 to 3 times too large."}, "notes": ["The gradients are for atoms at rest. Vzz is the tensor's principal value of largest size. A site's number counts its element's sites in the structure's order.", "Spin–orbit coupling is left out, which can move the gradients at and beside Tl, U, Sn and Te. In our tests it moved some heavy elements' by next to nothing, and Bi's in Bi₂Se₃ by over half.", "We haven't compared a gradient at Tl1 and Tl2 with measurement, so the known error doesn't cover it.", "The gradients are those of the magnetic state, whose order, uneven filling of the orbitals or slight distortion can give a site a gradient or an asymmetry that the structure's symmetry forbids. Where it makes a site's atoms differ, the largest is given.", "The remaining notes are on the crystal's structure and ground state.", "A partly filled 5f shell has several states in r²SCAN, and a calculation can end in one that is up to 0.1 eV per atom above the lowest, with another gap and another ranking of the magnetic orders.", "The ground state's moments on uranium are the spins alone, without the orbital moments that spin–orbit coupling brings. The real moments on uranium, and their order, may be quite different, or they may vanish.", "The ground state leaves out spin–orbit coupling, which may narrow or close its gap.", "r²SCAN+rVV10 can choose the wrong magnetic order, or give one to a crystal that really has none."], "caution": "The crystal's structure or ground state is in some doubt; see the notes after the results.", "values": {"sites": {"Tl1": {"Vzz_1e21_V_per_m2": -3.4, "asymmetry": 0.04}, "Tl2": {"Vzz_1e21_V_per_m2": -2.81, "asymmetry": 0.19}, "U": {"Vzz_1e21_V_per_m2": null}, "Sn": {"Vzz_1e21_V_per_m2": 2.79, "asymmetry": 0.51, "Vzz_axis": "along a"}, "Te1": {"Vzz_1e21_V_per_m2": 12.9, "asymmetry": 0.48}, "Te2": {"Vzz_1e21_V_per_m2": -11.2, "asymmetry": 0.23}}}, "structure": {"cell": {"a": 7.868, "b": 4.511, "c": 8.253, "beta": 107.68}, "sites": [["Tl", "1a", 0, 0, 0], ["Tl", "1e", 0.5, 0.5, 0], ["U", "1f", 0, 0.5, 0.5], ["Sn", "1g", 0.5, 0, 0.5], ["Te", "2m", 0.2322, 0, 0.7168], ["Te", "2n", 0.2491, 0.5, 0.283]], "relaxed_in": "r²SCAN+rVV10", "starting_structure": "a calculated one from the Alexandria database"}, "ground_state": {"method": "r²SCAN+rVV10", "program": "dft", "energy_above_hull_meV_per_atom": 2, "magnetic_order": "antiferromagnetic"}, "notes_on_the_results": {"notes": ["In 10²¹ V/m², Vzz comes out as −9.67 (asymmetry 0.80) at U. That isn't given as a value, since the f shell may be partly filled, and this calculation can't be relied on for which of its orbitals are filled.", "By Löwdin's projections, Sn's p orbital along the axis of Vzz holds 0.60 electrons, and the two across it 0.64 each on average. These counts move charge from anions to cations, so they compare only between sites with like neighbours, and to about 0.03 electron. In our tests an imbalance of under 0.2 electron followed the gradient poorly.", "The remaining notes are on the crystal's structure and ground state.", "In r²SCAN+rVV10, a gap as narrow as this crystal's is often half the real one, or less."]}, "run_times": {"this_property": ["r²SCAN+rVV10 single point with electric field gradients (16 atoms, 180 k-points, spin-polarised): 11 min on 16 vCPUs (Intel Xeon).", "r²SCAN+rVV10 single point (16 atoms, 180 k-points, spin-polarised): 21 min on 16 vCPUs (Intel Xeon).", "Together these used 8.6 vCPU-hours."]}}